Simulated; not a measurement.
{"formula": "Cu6Au3Ge", "space_group": "P2_1/m", "property": "electric field gradients and quadrupole couplings", "method": {"name": "r²SCAN", "program": "dft", "known_error": "In our tests on 74 crystals, 83 quadrupole couplings of various elements lay typically 10% from the measured ones, and within 25% four times in five, though small ones can be far off."}, "notes": ["Spin–orbit coupling is left out, which can move the gradients at and beside Au. In our tests it moved some heavy elements' by next to nothing, and Bi's in Bi₂Se₃ by over half."], "caution": "Some of these results are doubtful; see the notes after them.", "values": {"sites": null}, "structure": {"cell": {"a": 7.148, "b": 4.411, "c": 9.411, "beta": 111.54}, "sites": [["Cu", "2e", -0.0009, 0.25, 0.3205], ["Cu", "2e", 0.1879, 0.25, 0.1315], ["Cu", "2e", 0.387, 0.25, 0.9266], ["Cu", "2e", 0.6002, 0.25, 0.7232], ["Cu", "2e", 0.7817, 0.25, 0.5381], ["Cu", "2e", 0.9936, 0.25, 0.8298], ["Au", "2e", 0.1725, 0.25, 0.6221], ["Au", "2e", 0.5829, 0.25, 0.225], ["Au", "2e", 0.7942, 0.25, 0.0207], ["Ge", "2e", 0.3786, 0.25, 0.4207]], "relaxed_in": "r²SCAN", "starting_structure": "a calculated one from the Alexandria database"}, "ground_state": {"method": "r²SCAN", "program": "dft", "energy_above_hull_meV_per_atom": 43, "magnetic_order": "none"}, "notes_on_the_results": {"notes": ["The gradients are for atoms at rest. Vzz is the tensor's principal value of largest size, in 10²¹ V/m², and η its asymmetry. C_Q is the size of eQVzz/h, for ¹⁹⁷Au, which has spin 3/2 and Q = +547 mb (Stone, IAEA, INDC(NDS)-0833, 2021). A site's number counts its element's sites in the structure's order. None is given as a value, since a gradient at Au didn't settle.", "The gradient at Au1 didn't settle, since its Vzz of about −0.74 changes by 0.36 on a coarser mesh of k-points.", "At Au2, Vzz = +2.44 towards a neighbouring Cu and η = 0.76, so ¹⁹⁷Au has C_Q = 32.3 MHz and its NQR line at 17.6 MHz.", "At Au3, Vzz = −3.52 at 85° to its shortest bond (to Cu) and η = 0.74, so ¹⁹⁷Au has C_Q = 46.6 MHz and its NQR line at 25.4 MHz.", "By Löwdin's projections, Au2's d orbitals hold 9.74 electrons, and dxy + dx²−y² − (dxz + dyz)/2 − dz² is 0.00, with z along the axis of Vzz; Au3's d orbitals hold 9.75 electrons, and dxy + dx²−y² − (dxz + dyz)/2 − dz² is +0.01, with z along the axis of Vzz. These counts move charge from anions to cations, so they compare only between sites with like neighbours, and to about 0.03 electron. A positive imbalance makes Vzz more positive, but uneven p orbitals, which aren't counted, often outweigh it.", "Vzz at other sites: Cu1 +1.93, Cu2 +1.98 (with η = 0.87, so of unsure sign), Cu3 +0.61, Cu4 −1.30 (with η = 0.89, so of unsure sign), Cu5 +1.57, Cu6 −1.39, Ge +2.53 (with η = 0.83, so of unsure sign).", "At another element's site that isn't called unsure, a coarser mesh of k-points may change the gradient by up to a quarter, or by 0.04 × 10²¹ V/m² where it is small."]}, "run_times": {"this_property": ["r²SCAN single point with electric field gradients, 2 runs (20 atoms, 800 eV cutoff): 2.2 min (324 k-points) and 6.1 min (700 k-points) on 16 vCPUs (Intel Xeon).", "r²SCAN single point (20 atoms, 324 k-points): 72 s on 16 vCPUs (Intel Xeon).", "Together these used 2.5 vCPU-hours."]}}